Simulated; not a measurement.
{"material": "amorphous Ti₅₁Te₄₉ oxide", "nominal_atomic_percent": {"O": 66.67, "Te": 16.33, "Ti": 17.0}, "how_its_cells_were_made": "The learned potential PET-MAD-S 1.6 cooled 6 melts of about 100 atoms (starting temperature 3000 to 3300 K) at 65 to 73 K/ps, with its pressure corrected to DFT's, to 45% of their starting temperature, and then to 300 K in a few ps. VASP, in r²SCAN+rVV10 without spin, then relaxed each glass's atoms and volume at 0 K. Springs kept the hot anions from pairing. So fast a quench leaves more disorder than a real glass has, and the composition may really crystallise or unmix.", "cell": "Number 1 of 6. One cell's values scatter about the glass's.", "atoms_in_the_cell": {"O": 66, "Te": 16, "Ti": 17}, "structure": {"method": "A learned potential's quench, last relaxed in r²SCAN+rVV10 by our DFT code.", "cubic_cell_side_angstrom": 10.905, "positions_angstrom": {"O": [[4.84, 7.01, 1.68], [8.76, 10.21, 6.65], [5.17, 0.33, 1.7], [6.49, 10.72, 4.7], [10.04, 7.72, 2.41], [8.59, 1.31, 3.66], [7.1, 5.17, 0.88], [7.17, 0.45, 10.75], [6.55, 4.34, 7.78], [4.63, 1.17, 7.69], [3.39, 7.39, 6.9], [5.16, 5.86, 5.65], [0.05, 0.44, 5.28], [0.89, 3.1, 4.39], [8.99, 9.82, 9.37], [7.58, 7.96, 10.02], [2.49, 10.52, 8.57], [6.14, 2.21, 2.87], [7.52, 1.71, 6.46], [7.16, 3.54, 4.89], [10.76, 1.33, 10.07], [1.36, 7.64, 0.99], [10.32, 7.5, 9.85], [10.76, 3.53, 10.71], [1.6, 0.14, 0.5], [10.51, 1.54, 2.05], [5.94, 7.37, 7.85], [7.45, 8.04, 5.16], [3.79, 4.89, 0.62], [2.51, 1.67, 1.97], [2.47, 5.22, 5.38], [8.16, 2.59, 1.29], [10.31, 1.37, 7.59], [0.64, 10.14, 2.83], [10.24, 5.03, 8.95], [3.62, 4.9, 7.95], [9.68, 3.24, 5.77], [7.25, 7.29, 2.55], [10.12, 7.62, 5.27], [7.95, 9.94, 2.05], [9.87, 10.14, 0.73], [0.41, 5.72, 3.57], [3.87, 7.59, 10.22], [0.9, 3.49, 7.47], [8.6, 5.51, 6.67], [2.33, 2.64, 10.28], [3.39, 9.28, 1.94], [4.84, 1.92, 5.06], [8.7, 3.03, 8.44], [3.61, 3.66, 3.33], [2.3, 1.76, 6.24], [6.47, 3.0, 10.22], [5.97, 9.06, 0.42], [1.18, 3.77, 1.8], [2.53, 6.11, 2.52], [1.74, 5.73, 10.24], [10.67, 8.94, 7.64], [9.38, 9.59, 4.14], [4.84, 8.65, 5.03], [4.67, 2.53, 0.9], [5.67, 5.73, 9.65], [3.28, 0.45, 3.84], [8.8, 5.82, 4.07], [1.5, 9.08, 5.96], [0.97, 6.49, 7.36], [5.18, 9.57, 8.79]], "Te": [[10.11, 5.68, 5.46], [1.0, 7.47, 2.88], [5.3, 9.4, 2.18], [7.25, 4.65, 9.78], [10.82, 5.63, 10.65], [6.12, 5.81, 2.35], [4.01, 3.52, 10.3], [8.49, 0.83, 7.84], [3.75, 6.98, 5.09], [3.68, 0.61, 5.88], [9.31, 2.82, 2.75], [9.03, 8.05, 8.59], [4.12, 0.17, 9.23], [0.26, 10.38, 10.23], [1.69, 8.26, 7.68], [6.42, 9.31, 5.97]], "Ti": [[1.85, 4.36, 3.38], [1.08, 2.26, 0.73], [2.01, 4.96, 7.11], [10.45, 9.65, 5.76], [2.24, 10.73, 2.33], [8.04, 3.73, 6.48], [0.42, 2.14, 5.88], [7.88, 9.74, 0.2], [10.49, 3.07, 8.86], [6.73, 1.74, 4.61], [5.3, 5.68, 7.54], [5.58, 7.9, 9.65], [2.98, 6.61, 0.64], [6.47, 1.79, 0.95], [9.65, 10.61, 2.66], [8.69, 7.67, 3.71], [4.15, 2.04, 2.93]]}}, "density": {"method": "The volume that VASP's r²SCAN+rVV10 gave after the learned potential's quench.", "known_error": "It was 4% from the measured density (root mean square) in 45 oxide glasses and dense films.", "g_per_cm3": 5.01}, "thermal_conductivity": {"method": "Calculated by the harmonic theory of Allen and Feldman, in r²SCAN+rVV10 without spin, by our plane-wave PAW DFT code. That relaxed the cell's atoms again at its volume, to 0.003 eV/Å, and found its force constants by perturbation theory, at 500 eV and Γ. They were interpolated to 4×4×4 wavevectors, with the long-ranged forces of the Born charges. A mode's diffusivity sums its couplings to the others by the heat flux, and we gave that sum's delta function a Gaussian's standard deviation of 1.1 meV, which is four spacings of the lower half of the modes. The modes have Bose–Einstein statistics, and the structure is frozen at every temperature. Anharmonicity, the long free paths of sound waves, any electrons' heat and a film's interfaces are left out.", "known_error": "It usually reads low, and it failed its check on films. For about 55 bulk oxide glasses at room temperature, it gave a median 0.8 of the measured value, and 0.65 to 1.1 for eight in ten. About a quarter of those were measured as diffusivities, which we multiplied by our own heat capacities. For 19 oxide and nitride films the median was 0.8 too, but that range was 0.5 to 1.6, and it predicted the changes between one laboratory's films no better than assuming none. In–Zn and In–Ga–Zn oxides read 0.45 to 0.75, and no oxide of Hf or Zr could be checked. Other temperatures are nearly unchecked, and the cold values can be much lower still, as Si₃N₄'s was at 100 K.", "at_300_k_w_per_m_k": 0.788, "along_x_y_and_z_at_300_k_w_per_m_k": [0.882, 0.76, 0.722], "by_temperature_w_per_m_k": {"100 K": 0.38, "150 K": 0.534, "200 K": 0.647, "250 K": 0.729, "300 K": 0.788, "400 K": 0.863, "500 K": 0.906, "600 K": 0.932}}, "dielectric_response": {"method": "Perturbation theory in r²SCAN+rVV10 by our DFT code, on a shifted 2×2×2 mesh, with the ions' part from the harmonic modes at Γ. One soft mode can dominate that part in a cell.", "known_error": "These weren't themselves checked against measurements. In 356 oxide cells both constants were a median 2% above those of a method in VASP, whose static constant erred by about 25% against measured oxides. That one was 1.6 to 1.8 times too high for five of nine films with much La or Zr, and only 0.4 to 0.6 of the four highest measured constants, those of Nb₂O₅, SrTa₂O₆, LaLuO₃ and a bismuth borate.", "electronic_dielectric_constant": 5.3, "static_dielectric_constant": 23.4, "mean_born_charges_e": {"O": -2.45, "Te": 4.43, "Ti": 5.36}}, "run_times": ["r²SCAN+rVV10 relaxation, perturbation theory with a field and Allen–Feldman sums in our DFT code (99 atoms): 642 s on 16 vCPUs (AMD EPYC)."]}